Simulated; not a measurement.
{"formula": "FrNbTe3", "space_group": "P6_3mc", "property": "optical response and colour of a metal", "method": {"name": "r²SCAN+rVV10", "program": "dft", "known_error": "In our tests on 21 metals, its reflectance near 633 nm missed the measured one by 4 percentage points in the median, but by 19 to 28 in copper, TiN and AuAl₂, and in an earlier test by 38 in VN."}, "notes": ["The spectrum is that of independent particles, without local fields or spin–orbit coupling. The free electrons' damping isn't calculated, but taken as 0.1 eV. The transitions between bands are smeared by 0.1 eV, and their lifetimes, which would smooth peaks and dips, are left out.", "A reflectance is a flat surface's at normal incidence, and the colour is that of its mirror reflection in daylight. They and ε are means over polarisations. The film is free-standing and has that mean ε, and the sunlight is AM1.5G. The sphere is far smaller than the wavelength, and a value for a range is a mean over photon energy. The dip is the lowest clear local minimum from 390 to 750 nm, and its place is only rough.", "The remaining notes are on the crystal's structure and ground state.", "Nearly all the compounds of Fr from which the hull is built are copies of like elements' compounds, so a missing competing phase is likelier than usual."], "caution": "Some of these results are doubtful; see the notes after them.", "values": {"unscreened_plasma_energy_of_free_electrons_eV": null, "polarisation_of_plasmon_and_onset": "none, as they are those of the mean ε", "lowest_plasmon_eV": null, "interband_onset_eV": null, "reflectance_percent": {"450 nm": 28, "550 nm": 24, "633 nm": 33, "650 nm": 35}, "permittivity_at_633_nm": {"ε1": 2.1, "ε2": 6.7}, "dip_in_reflectance": {"wavelength_nm": 510, "reflectance_percent": 23}, "interband_ε2": {"0.5 eV": 5.7, "0.75 eV": 7.0, "1 eV": 15, "1.25 eV": 20, "1.5 eV": 11, "2 eV": 6.2, "3 eV": 8.6, "5 eV": 6.1}, "colour_CIELAB": {"L*": 57, "a*": 11, "b*": -3, "C*": 12}, "sunlight_absorbed_by_an_opaque_piece_percent": 65, "daylight_through_a_10_nm_film_percent": 60, "width_of_hyperbolic_range_eV": 0.0, "absorption_of_a_small_sphere_in_water_um2_per_um3": {"400 to 700 nm": 15, "700 to 1350 nm": 7.7}, "mean_interband_ε2_from_800_to_2500_nm": 13}, "structure": {"cell": {"a": 8.151, "c": 6.356}, "sites": [["Fr", "2b", "1/3", "2/3", 0], ["Nb", "2a", 0, 0, 0.2202], ["Te", "6c", 0.1637, 0.8363, 0.4968]], "relaxed_in": "r²SCAN+rVV10", "starting_structure": "a guess, made by putting other elements into another crystal's structure, with its cell estimated from like compounds, by learned potentials and a fit to DFT's volumes"}, "ground_state": {"method": "r²SCAN+rVV10", "program": "dft", "energy_above_hull_meV_per_atom": 0, "magnetic_order": "none"}, "notes_on_the_results": {"notes": ["In this method it is a semimetal, whose few free carriers depend on how the Fermi level is smeared. Their plasma energy comes out about 1.0 eV (1.0 across c and 1.1 along c), which is too rough to count as a value, and the plasmon gets none either.", "Up to 8 eV, the mean ε₂ of the transitions between bands has local peaks of 20 at 1.2 eV, 8.8 at 3.0 eV and 6.8 at 5.1 eV. It is already over 1 at 0.3 eV, the lowest energy that is looked at, so no onset is given.", "At 633 nm, by axis, ε is 4.5 + 5.9i across c and −2.7 + 8.3i along c. Depending on the polarisation, it reflects 27% across c and 47% along c, a contrast of 21 points by the unrounded values.", "Between 0.5 and 5 eV, a small sphere of it in water absorbs with its most prominent peak at 2.04 eV, where its cross-section for each volume is 18 μm² per μm³ and ε is −0.94 + 6.8i for the polarisation that absorbs most. By 5 eV that cross-section has risen further, to 38. The sphere's plasmon needs ε₁ near −3.5 and a small ε₂.", "From 7.15 eV to 7.56 eV, ε₁ is negative for one polarisation and positive for another, and that is the widest of several such stretches. But to count as hyperbolic it has to be larger in size than ε₂ in both, and no such range is 0.05 eV wide. Within that stretch it comes nearest at 7.24 eV, where ε is −0.12 + 4.9i across c and 0.80 + 4.8i along c.", "The remaining notes are on the crystal's structure and ground state.", "Spin–orbit coupling takes the ground state's density of states at the Fermi level from 0.25 to 0.20 per eV per atom."]}, "run_times": {"this_property": ["r²SCAN+rVV10 single point with independent-particle optics (10 atoms, 189 k-points, 107 empty bands, k·p interpolation between the k-points): 75 min on 4 vCPUs (Intel Xeon)."]}}